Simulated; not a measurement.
{"formula": "Rh4Si5", "space_group": "P2_1/m", "property": "dilute substitutional solute", "of": {"solute": "B", "on_the_site_of": "Si"}, "method": {"name": "r²SCAN supercell, relaxed in a fixed cell and corrected for its strain", "program": "dft", "known_error": "In pure non-magnetic metals, plain r²SCAN missed 22 measured heats of solution by 0.13 eV on average and up to 0.5, 32 changes of volume by 0.6 Å³ and up to 3.8, with transition metals' the worst, and 18 bindings with a vacancy by 0.07 eV and up to 0.2, and all three heats at saturation were 0.3 to 0.7 eV too high; no compound was checked."}, "notes": ["An element's sites are numbered in the order in which the structure lists them."], "caution": "Some of these results are doubtful; see the notes after them.", "structure": {"cell": {"a": 5.941, "b": 3.528, "c": 12.334, "beta": 100.03}, "sites": [["Rh", "2e", 0.1065, 0.25, 0.2735], ["Rh", "2e", 0.209, 0.25, 0.0503], ["Rh", "2e", 0.2878, 0.25, 0.7302], ["Rh", "2e", 0.3001, 0.25, 0.5002], ["Si", "2e", 0.0236, 0.25, 0.8601], ["Si", "2e", 0.4653, 0.25, 0.2237], ["Si", "2e", 0.4877, 0.25, 0.9227], ["Si", "2e", 0.6382, 0.25, 0.6356], ["Si", "2e", 0.8943, 0.25, 0.4235]], "relaxed_in": "r²SCAN", "starting_structure": "a calculated one from the Materials Project"}, "values": {"replaces": "Si", "site": ["Si", "2e", 0.4653, 0.25, 0.2237], "heat_of_solution_from_its_element_eV": 0.82, "chemical_potential_of_the_replaced_atom_for_that_heat_from_its_element_eV": -0.1, "heat_of_solution_at_saturation_eV": 0.85, "change_of_volume_Å3_per_solute_atom": -6.9}, "ground_state": {"method": "r²SCAN", "program": "dft", "energy_above_hull_meV_per_atom": 0, "magnetic_order": "none"}, "notes_on_the_results": {"notes": ["One atom of B took the place of one of Si in a supercell of 108 atoms that repeats every 11.9 Å, and the atoms were relaxed in the fixed cell. Each of five unlike sites was calculated.", "Its heat of solution on Si2 is 0.82 eV, counted from α-rhombohedral B (space group R-3m). That is for the growth of the host that favours the solute most, with a chemical potential, counted from the element at 0 K, of −0.10 eV for Si, in equilibrium with solid RhSi from the Materials Project. The heat would be 1.59 eV on Si3, 1.82 eV on Si4, 1.92 eV on Si1 and 1.93 eV on Si5. At saturation the heat on Si2 is 0.85 eV, with chemical potentials, counted from the elements at 0 K, of −0.02 eV for B and −0.10 eV for Si, in equilibrium with solid RhSi from the Materials Project and solid SiB₃ from the Materials Project. The higher the heat at saturation, the less dissolves there. The other elements' sites weren't calculated, and may be cheaper.", "With the B on Si2, relaxing moves the nearest atoms: 4 Rh by 0.03 to 0.18 Å inwards; 4 Si by 0.10 Å inwards. The B ends 0.09 Å off the site, and as nearest neighbours has 4 Rh at 2.18 to 2.31 Å and 4 Si at 2.48 to 2.52 Å. By the cell's stress and the host's bulk modulus, each atom of B would shrink the crystal by 6.9 Å³, or 49% of a mean atom's volume. For the fixed cell's strain, 0.01 eV has been taken off its energy there. This state has no moments, and no run started with one on the solute.", "On Si3 the B would change the volume by −5.8 Å³, and has 4 Rh at 2.39 to 2.48 Å and 5 Si at 2.43 to 2.60 Å. On Si4 it would change the volume by −6.2 Å³, and has 6 Rh at 2.20 to 2.46 Å and 2 Si at 2.50 Å. On Si1 it would change the volume by −6.1 Å³, and has 6 Rh at 2.24 to 2.77 Å and 1 Si at 2.48 Å. On Si5 it would change the volume by −5.7 Å³, and has 6 Rh at 2.23 to 2.82 Å and 2 Si at 2.56 Å.", "No site between the atoms was calculated, and B usually prefers one in a metal. Each cell was relaxed again after the B had been pushed 0.3 Å off its place, so that no symmetry could hold it. That gained no more than 0.02 eV. A lower form may still have been missed. Zero-point motion and the entropy of vibrations are left out."]}, "run_times": {"this_property": ["Choice of a supercell: 2 s on 16 vCPUs (AMD EPYC).", "r²SCAN single point, 13 runs: from 15 s (18 atoms, 576 k-points) to 5.2 min (108 atoms, 96 k-points) on 16 vCPUs, summing to 32 min.", "r²SCAN relaxation in a fixed cell, 15 runs (108 atoms, 12 k-points): from 51 s (4 steps) to 1.9 min (6 steps) on 16 vCPUs, summing to 22 min.", "Together these used 14 vCPU-hours.", "Its runs, timed or not, include those on the perfect crystal, but not any shared ones behind its elements' energies and its competing phases."]}}